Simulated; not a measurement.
{"material": "YGa₂ on ZnO(000-1)", "family": "contacts to zinc oxide and gallium oxide", "design": {"semiconductor": "ZnO", "face": "(000-1)", "contact": "YGa2"}, "name": "YGa₂ on ZnO(000-1)", "semiconductor": "ZnO", "semiconductor_face": "(000-1)", "contact": "YGa2", "contact_structure": "relaxed from COD 1523117", "contact_space_group": "P6/mmm", "spin": "none, so any magnetic order is left out", "terminating_element": null, "segregated_element": null, "method": "Periodic cells of alternating semiconductor and contact, each with two interfaces and its own orientation of the contact, which takes the strain. The learned potential PET-MAD chose each cell's endings and arrangement. Our DFT code then relaxed all but the semiconductor's middle in r²SCAN (PAW, 480 eV). A barrier joins r²SCAN's Fermi level to the bulk's HSE06 band edges through the electrostatic potential in that middle, with spin–orbit coupling in the valence edge. It is the named face's, and the interface energy is the mean of that face's and the opposite one's. The interface energy is against the bulk semiconductor and the strained contact, whose strain energy is the learned potential's, at the chemical potentials given, which are in the middle of any range that is left free, and against the pure element for any added atoms. That with no reservoir has each cell at the potentials that favour it least, of those that the two crystals allow. A relaxation has settled once its forces are under 0.12 eV/Å and the next step promises under 0.03 eV, or once they are under 0.35 eV/Å and two steps have gained under 0.03 eV.", "check_against_measurements": {"summary": "This method failed its comparison with measurements on such contacts. Against published electron barriers of 28 contacts on ZnO and β-Ga₂O₃, it was 0.57 eV off (root mean square), and 0.28 eV too low on average. The difference between two contacts was 0.75 eV off, which is worse than the 0.25 eV of predicting none, as it makes barriers vary with the metal far more than measured ones do. Compounds and interface energies are unchecked. That comparison came before the search was made to favour stoichiometric faces, and a rerun of most of its cases was still worse than predicting none. The calculated gaps of ZnO and β-Ga₂O₃ are only 2.50 and 4.19 eV, against a measured 3.35 (as quoted in Allen's thesis, University of Canterbury, 2008) and 4.88 (as quoted by Mock et al., Physical Review B 96, 245205, 2017), so hole barriers are probably too low. So these values are this method's, and aren't known to be a real contact's.", "properties": {}}, "notes": ["on this polar face the barrier is rough, as the potential's slope in the semiconductor's middle is followed in a straight line to the face", "every interface is clean and at 0 K; the search lets the outer 3 to 4 Å of each crystal mix, which for a reactive metal can take up most or all of the contact, as that may be only 11 Å thick", "the search is short and can miss the lowest arrangement, and the barriers have no image lowering or band bending", "the k-mesh is shifted to leave out the zone's centre, so states at a band's very edge aren't sampled; a negative barrier means that the Fermi level lies in the band, and its size is rough", "VASP supplied the band edges' small steps from the k-mesh to the true extrema, and the spin–orbit shift", "in choosing the cells, any more or less O than a stoichiometric face has was priced at whichever end of the semiconductor's range of chemical potentials favours it least", "the search could add or remove outer atoms, so the element that meets the contact needn't be the one that usually ends this face"], "caution": "Some of these results are doubtful; see the notes after them.", "electron_barrier_eV": -0.02, "hole_barrier_eV": 2.52, "hse06_band_gap_eV": 2.5, "interface_energy_J_per_m2": -2.7, "interface_energy_with_no_reservoir_J_per_m2": -0.16, "values_are": "means over the cells", "cells_without_a_result": 0, "barrier_standard_error_eV": 0.52, "barrier_standard_error_is": "from these cells' scatter", "chemical_potentials_against_the_elements_eV": {"Zn": -1.64, "O": -1.64, "Y": -1.18, "Ga": -0.59}, "cells": [{"contact_face": "(10-11)", "contact_strains_percent": [3.7, -4.6], "area_angstrom2": 45.4, "formula": "Ga20O45Y15Zn40", "electron_barrier_eV": 0.49, "hole_barrier_eV": 2.01, "interface_energy_J_per_m2": -2.53, "rough_electron_barrier_at_the_opposite_face_eV": -0.38, "depth_of_the_deepest_atom_whose_bonding_differs_from_the_bulks_angstrom": 5.6, "k_mesh": [6, 4, 1], "largest_force_eV_per_angstrom": 0.141, "relaxation_settled": true, "thickest_mixed_layer_angstrom": 3.4, "contact_atoms": 35, "contact_atoms_over_3.6_angstrom_from_the_semiconductors": 17, "structure_from_the_learned_potential": {"lattice_angstrom": [[4.858, 2.805, 0.0], [-6.478, 5.61, 0.0], [0.604, -0.611, 39.691]], "species": ["Ga", "Ga", "Ga", "Y", "Y", "Ga", "O", "Ga", "O", "Y", "O", "Ga", "O", "O", "Y", "Y", "O", "O", "Y", "O", "O", "O", "Zn", "Zn", "Zn", "Zn", "Zn", "Zn", "Zn", "Zn", "Zn", "Zn", "O", "O", "O", "O", "O", "Zn", "Zn", "Zn", "Zn", "Zn", "O", "O", "O", "O", "O", "Zn", "Zn", "Zn", "Zn", "Zn", "O", "O", "O", "O", "O", "Zn", "Zn", "Zn", "Zn", "Zn", "O", "O", "O", "O", "O", "Zn", "Zn", "Zn", "Zn", "Zn", "O", "O", "O", "O", "O", "Zn", "Zn", "Zn", "Zn", "Zn", "O", "O", "O", "O", "O", "Zn", "Zn", "Zn", "Zn", "O", "O", "O", "O", "Y", "O", "Y", "Y", "Zn", "Ga", "Ga", "Ga", "Ga", "Y", "Y", "Ga", "Ga", "Ga", "Ga", "Y", "Y", "Ga", "Ga", "Ga", "Ga", "Y", "Y", "Ga", "Ga"], "cartesian_positions_angstrom": [[-4.165, 4.827, -16.071], [-1.007, 2.186, -15.98], [-6.505, 5.466, -15.493], [1.924, 2.518, -15.458], [-1.237, 5.317, -15.377], [-3.2, 2.735, -15.02], [1.46, 2.114, -13.344], [-5.721, 5.881, -13.292], [-1.223, 5.158, -13.126], [-0.713, 2.917, -12.789], [-4.514, 5.306, -11.957], [-2.657, 5.204, -11.935], [-7.055, 6.435, -12.006], [-2.425, 3.436, -11.311], [2.385, 2.596, -11.302], [0.221, 5.846, -11.22], [0.557, 3.739, -11.232], [-2.085, 6.606, -10.918], [-6.123, 5.676, -9.975], [-4.566, 4.242, -9.32], [3.287, 3.786, -9.506], [-4.646, 7.114, -9.429], [-1.717, 2.915, -9.289], [-3.51, 5.834, -8.405], [2.038, 3.099, -8.099], [0.915, 5.837, -7.881], [-1.371, 4.764, -7.708], [-3.212, 5.619, -5.77], [-1.657, 2.841, -5.315], [-0.056, 5.561, -5.651], [0.03, 0.01, -5.209], [1.628, 2.805, -5.775], [1.673, 0.948, -4.972], [-3.31, 3.756, -4.944], [-1.649, 6.545, -4.913], [3.24, 3.758, -4.928], [0.024, 3.696, -4.92], [1.619, 0.935, -2.929], [-3.239, 3.74, -2.929], [-1.619, 6.545, -2.929], [3.239, 3.74, -2.929], [0.0, 3.74, -2.929], [-3.239, 5.61, -2.296], [-1.619, 2.805, -2.296], [0.0, 5.61, -2.296], [0.0, 0.0, -2.296], [1.619, 2.805, -2.296], [-3.239, 5.61, -0.316], [-1.619, 2.805, -0.316], [0.0, 5.61, -0.316], [0.0, 0.0, -0.316], [1.619, 2.805, -0.316], [1.619, 0.935, 0.316], [-3.239, 3.74, 0.316], [-1.619, 6.545, 0.316], [3.239, 3.74, 0.316], [0.0, 3.74, 0.316], [1.619, 0.935, 2.296], [-3.239, 3.74, 2.296], [-1.619, 6.545, 2.296], [3.239, 3.74, 2.296], [0.0, 3.74, 2.296], [-3.239, 5.61, 2.929], [-1.619, 2.805, 2.929], [0.0, 5.61, 2.929], [0.0, 0.0, 2.929], [1.619, 2.805, 2.929], [-3.232, 5.618, 4.895], [-1.624, 2.799, 4.909], [-0.012, 5.595, 4.927], [0.009, -0.003, 4.909], [1.616, 2.798, 4.901], [1.63, 0.932, 5.564], [-3.24, 3.756, 5.504], [-1.634, 6.555, 5.545], [3.239, 3.726, 5.538], [0.002, 3.713, 5.522], [-4.822, 6.566, 7.516], [3.221, 3.712, 7.494], [-1.565, 6.515, 7.53], [-3.308, 3.73, 7.468], [-0.016, 3.739, 7.518], [0.006, 5.574, 8.015], [-1.662, 2.804, 8.077], [-6.461, 5.628, 8.147], [1.612, 2.786, 8.21], [-3.206, 5.622, 8.258], [-2.122, 2.509, 9.932], [-6.076, 5.516, 10.012], [1.536, 3.209, 10.144], [-3.287, 5.295, 10.118], [-4.787, 4.198, 10.517], [-0.52, 3.388, 10.835], [1.44, 1.425, 11.11], [3.857, 2.775, 11.309], [-0.219, 5.353, 11.671], [-2.426, 5.353, 11.871], [-0.444, 1.759, 12.262], [-3.517, 7.066, 12.681], [-3.098, 4.137, 13.574], [1.969, 4.404, 13.854], [-5.567, 5.014, 14.133], [0.817, 2.929, 15.42], [-2.283, 5.882, 15.402], [3.758, 3.242, 16.014], [0.536, 5.99, 16.1], [-1.418, 3.595, 16.124], [-4.572, 6.401, 16.249], [-5.447, 5.288, 18.29], [-2.221, 2.49, 18.24], [0.724, 2.797, 18.612], [-2.508, 5.636, 18.582], [3.665, 3.162, 19.044], [0.435, 5.945, 19.075], [2.789, 1.988, 20.988], [-0.426, 4.814, 21.035], [-2.323, 2.341, 21.352], [-5.592, 5.189, 21.352], [0.583, 2.678, 21.739], [-2.672, 5.431, 21.683]]}, "structure_relaxed_in_r2scan": {"lattice_angstrom": [[4.858, 2.805, 0.0], [-6.478, 5.61, 0.0], [0.574, -0.607, 39.687]], "species": ["Ga", "Ga", "Ga", "Y", "Y", "Ga", "O", "Ga", "O", "Y", "O", "Ga", "O", "O", "Y", "Y", "O", "O", "Y", "O", "O", "O", "Zn", "Zn", "Zn", "Zn", "Zn", "Zn", "Zn", "Zn", "Zn", "Zn", "O", "O", "O", "O", "O", "Zn", "Zn", "Zn", "Zn", "Zn", "O", "O", "O", "O", "O", "Zn", "Zn", "Zn", "Zn", "Zn", "O", "O", "O", "O", "O", "Zn", "Zn", "Zn", "Zn", "Zn", "O", "O", "O", "O", "O", "Zn", "Zn", "Zn", "Zn", "Zn", "O", "O", "O", "O", "O", "Zn", "Zn", "Zn", "Zn", "Zn", "O", "O", "O", "O", "O", "Zn", "Zn", "Zn", "Zn", "O", "O", "O", "O", "Y", "O", "Y", "Y", "Zn", "Ga", "Ga", "Ga", "Ga", "Y", "Y", "Ga", "Ga", "Ga", "Ga", "Y", "Y", "Ga", "Ga", "Ga", "Ga", "Y", "Y", "Ga", "Ga"], "cartesian_positions_angstrom": [[-4.171, 4.754, -16.071], [-0.986, 2.114, -15.974], [-6.483, 5.438, -15.449], [1.954, 2.473, -15.404], [-1.233, 5.307, -15.292], [-3.184, 2.682, -15.078], [1.521, 2.08, -13.298], [-5.681, 5.843, -13.255], [-1.226, 5.104, -13.08], [-0.673, 2.869, -12.756], [-4.507, 5.217, -11.916], [-2.656, 5.146, -11.878], [-6.999, 6.406, -11.948], [-2.42, 3.365, -11.282], [2.429, 2.596, -11.274], [0.21, 5.786, -11.112], [0.564, 3.685, -11.195], [-2.072, 6.564, -10.882], [-6.083, 5.637, -9.922], [-4.489, 4.215, -9.256], [3.322, 3.782, -9.45], [-4.602, 7.085, -9.438], [-1.587, 2.928, -9.313], [-3.381, 5.804, -8.45], [2.061, 3.012, -8.08], [0.975, 5.8, -7.783], [-1.336, 4.658, -7.622], [-3.213, 5.61, -5.763], [-1.692, 2.872, -5.574], [-0.057, 5.559, -5.568], [-0.001, 0.046, -5.174], [1.603, 2.83, -5.749], [1.669, 0.944, -4.967], [-3.33, 3.776, -4.904], [-1.658, 6.566, -4.91], [3.222, 3.805, -4.926], [-0.006, 3.678, -4.894], [1.619, 0.935, -2.929], [-3.239, 3.74, -2.929], [-1.619, 6.545, -2.929], [3.239, 3.74, -2.929], [0.0, 3.74, -2.929], [-3.239, 5.61, -2.296], [-1.619, 2.805, -2.296], [0.0, 5.61, -2.296], [0.0, 0.0, -2.296], [1.619, 2.805, -2.296], [-3.239, 5.61, -0.316], [-1.619, 2.805, -0.316], [0.0, 5.61, -0.316], [0.0, 0.0, -0.316], [1.619, 2.805, -0.316], [1.619, 0.935, 0.316], [-3.239, 3.74, 0.316], [-1.619, 6.545, 0.316], [3.239, 3.74, 0.316], [0.0, 3.74, 0.316], [1.619, 0.935, 2.296], [-3.239, 3.74, 2.296], [-1.619, 6.545, 2.296], [3.239, 3.74, 2.296], [0.0, 3.74, 2.296], [-3.239, 5.61, 2.929], [-1.619, 2.805, 2.929], [0.0, 5.61, 2.929], [0.0, 0.0, 2.929], [1.619, 2.805, 2.929], [-3.228, 5.617, 4.892], [-1.617, 2.796, 4.908], [-0.007, 5.594, 4.934], [0.014, -0.002, 4.91], [1.624, 2.795, 4.901], [1.635, 0.927, 5.565], [-3.231, 3.756, 5.497], [-1.634, 6.554, 5.538], [3.243, 3.724, 5.536], [0.009, 3.708, 5.514], [-4.814, 6.562, 7.524], [3.228, 3.714, 7.499], [-1.57, 6.517, 7.53], [-3.289, 3.734, 7.467], [0.002, 3.739, 7.522], [0.011, 5.58, 7.967], [-1.643, 2.802, 8.069], [-6.454, 5.624, 8.137], [1.625, 2.784, 8.203], [-3.201, 5.614, 8.274], [-2.132, 2.556, 9.927], [-6.099, 5.51, 10.01], [1.548, 3.223, 10.141], [-3.307, 5.293, 10.137], [-4.815, 4.2, 10.519], [-0.53, 3.412, 10.828], [1.441, 1.425, 11.095], [3.803, 2.802, 11.266], [-0.206, 5.368, 11.699], [-2.43, 5.381, 11.875], [-0.434, 1.769, 12.237], [-3.529, 7.103, 12.684], [-3.105, 4.195, 13.518], [2.059, 4.513, 13.952], [-5.604, 5.064, 14.12], [0.769, 2.877, 15.208], [-2.33, 5.841, 15.418], [3.737, 3.243, 16.058], [0.495, 6.003, 16.097], [-1.428, 3.564, 16.108], [-4.609, 6.421, 16.242], [-5.487, 5.228, 18.25], [-2.232, 2.457, 18.233], [0.712, 2.826, 18.598], [-2.512, 5.615, 18.611], [3.677, 3.186, 19.108], [0.453, 5.967, 19.112], [2.73, 1.914, 20.927], [-0.466, 4.762, 20.991], [-2.335, 2.369, 21.379], [-5.588, 5.17, 21.379], [0.617, 2.716, 21.839], [-2.631, 5.484, 21.806]]}}, {"contact_face": "(0001)", "contact_strains_percent": [2.6, 2.6], "area_angstrom2": 63.6, "formula": "Ga24O65Y17Zn56", "electron_barrier_eV": -0.54, "hole_barrier_eV": 3.04, "interface_energy_J_per_m2": -2.87, "rough_electron_barrier_at_the_opposite_face_eV": 0.13, "depth_of_the_deepest_atom_whose_bonding_differs_from_the_bulks_angstrom": 5.5, "k_mesh": [4, 4, 1], "largest_force_eV_per_angstrom": 0.111, "relaxation_settled": true, "thickest_mixed_layer_angstrom": 2.5, "contact_atoms": 41, "contact_atoms_over_3.6_angstrom_from_the_semiconductors": 18, "structure_from_the_learned_potential": {"lattice_angstrom": [[6.478, 5.61, 0.0], [-8.097, 2.805, 0.0], [-2.0, -3.573, 36.37]], "species": ["Ga", "Ga", "Ga", "Ga", "Ga", "Ga", "Ga", "Ga", "O", "Y", "O", "O", "O", "Y", "O", "Y", "Y", "O", "O", "Y", "O", "Zn", "O", "O", "O", "Zn", "Zn", "O", "O", "O", "Zn", "Zn", "Zn", "Zn", "Zn", "Zn", "Zn", "Zn", "Zn", "Zn", "Zn", "O", "O", "O", "O", "O", "O", "O", "Zn", "Zn", "Zn", "Zn", "Zn", "Zn", "Zn", "O", "O", "O", "O", "O", "O", "O", "Zn", "Zn", "Zn", "Zn", "Zn", "Zn", "Zn", "O", "O", "O", "O", "O", "O", "O", "Zn", "Zn", "Zn", "Zn", "Zn", "Zn", "Zn", "O", "O", "O", "O", "O", "O", "O", "Zn", "Zn", "Zn", "Zn", "Zn", "Zn", "Zn", "O", "O", "O", "O", "O", "O", "O", "Zn", "Zn", "Zn", "Zn", "Zn", "Zn", "Zn", "O", "O", "O", "O", "O", "O", "O", "Zn", "Zn", "Zn", "Zn", "Zn", "Zn", "Zn", "O", "O", "O", "O", "O", "O", "O", "Y", "Y", "Y", "O", "O", "Y", "Ga", "Ga", "Ga", "Ga", "Ga", "Ga", "Ga", "Ga", "Y", "Y", "Y", "Y", "Ga", "Ga", "Ga", "Ga", "Ga", "Ga", "Ga", "Ga", "Y", "Y", "Y", "Y"], "cartesian_positions_angstrom": [[2.003, 3.522, -14.35], [-2.06, 4.907, -13.897], [1.084, 7.699, -13.856], [5.288, 6.325, -14.061], [-2.931, 2.445, -13.539], [4.331, 4.066, -13.693], [0.452, 5.29, -13.423], [1.222, 1.292, -13.403], [4.079, 4.02, -11.771], [-4.266, 4.595, -11.688], [-3.123, 2.368, -11.58], [0.734, 4.828, -11.559], [1.543, 1.931, -11.52], [-0.725, 2.986, -11.361], [-2.038, 4.877, -11.33], [-1.916, 7.176, -11.177], [1.989, 6.393, -10.754], [-0.584, 0.86, -10.401], [0.178, 7.453, -9.918], [-6.648, 4.003, -9.361], [-4.392, 4.198, -9.514], [-2.42, 4.606, -9.354], [-1.108, 3.203, -9.028], [3.09, 5.917, -8.742], [-2.641, 6.551, -9.162], [-1.551, 0.984, -8.728], [3.748, 3.826, -8.027], [1.84, 2.964, -7.789], [0.059, 0.41, -7.631], [0.273, 5.832, -7.416], [0.314, 4.05, -8.077], [-1.046, 7.005, -8.189], [-4.124, 3.974, -7.542], [1.908, 7.028, -7.609], [-4.853, 2.823, -5.518], [-3.273, 5.64, -5.855], [-1.631, 2.842, -5.266], [-0.049, 5.642, -5.442], [0.011, 0.043, -5.678], [1.682, 2.746, -5.733], [3.259, 5.543, -5.261], [-6.473, 3.743, -4.946], [3.212, 3.691, -4.904], [-3.227, 3.791, -4.879], [-1.686, 6.588, -4.987], [-1.618, 0.948, -4.97], [0.05, 3.719, -5.031], [1.639, 6.54, -4.906], [-6.478, 3.74, -2.929], [3.239, 3.74, -2.929], [-3.239, 3.74, -2.929], [-1.619, 6.545, -2.929], [-1.619, 0.935, -2.929], [0.0, 3.74, -2.929], [1.619, 6.545, -2.929], [-4.858, 2.805, -2.296], [-3.239, 5.61, -2.296], [-1.619, 2.805, -2.296], [0.0, 5.61, -2.296], [0.0, 0.0, -2.296], [1.619, 2.805, -2.296], [3.239, 5.61, -2.296], [-4.858, 2.805, -0.316], [-3.239, 5.61, -0.316], [-1.619, 2.805, -0.316], [0.0, 5.61, -0.316], [0.0, 0.0, -0.316], [1.619, 2.805, -0.316], [3.239, 5.61, -0.316], [-6.478, 3.74, 0.316], [3.239, 3.74, 0.316], [-3.239, 3.74, 0.316], [-1.619, 6.545, 0.316], [-1.619, 0.935, 0.316], [0.0, 3.74, 0.316], [1.619, 6.545, 0.316], [-6.478, 3.74, 2.296], [3.239, 3.74, 2.296], [-3.239, 3.74, 2.296], [-1.619, 6.545, 2.296], [-1.619, 0.935, 2.296], [0.0, 3.74, 2.296], [1.619, 6.545, 2.296], [-4.858, 2.805, 2.929], [-3.239, 5.61, 2.929], [-1.619, 2.805, 2.929], [0.0, 5.61, 2.929], [0.0, 0.0, 2.929], [1.619, 2.805, 2.929], [3.239, 5.61, 2.929], [-4.85, 2.819, 4.895], [-3.232, 5.586, 4.888], [-1.637, 2.805, 4.894], [-0.005, 5.601, 4.888], [-0.0, -0.007, 4.898], [1.62, 2.801, 4.892], [3.234, 5.61, 4.894], [-6.477, 3.739, 5.547], [3.253, 3.733, 5.525], [-3.239, 3.738, 5.612], [-1.623, 6.531, 5.551], [-1.622, 0.936, 5.539], [-0.006, 3.73, 5.539], [1.607, 6.552, 5.527], [3.307, 3.727, 7.467], [1.562, 6.578, 7.47], [-0.013, 3.692, 7.485], [-1.632, 6.502, 7.5], [-1.626, 0.946, 7.492], [-6.475, 3.743, 7.503], [-3.236, 3.74, 7.586], [3.192, 5.618, 8.065], [-1.624, 8.389, 8.097], [1.662, 2.832, 8.114], [-0.004, 5.565, 8.165], [-4.877, 2.804, 8.22], [-1.613, 2.787, 8.234], [-3.226, 5.615, 8.29], [3.038, 5.65, 9.959], [1.803, 2.948, 10.026], [-1.634, 8.331, 10.024], [-0.006, 5.375, 10.078], [-4.973, 2.873, 10.177], [-1.6, 2.69, 10.206], [-3.162, 5.668, 10.275], [-1.704, 0.729, 10.683], [-6.641, 3.886, 10.677], [-3.244, 3.727, 10.82], [1.51, 6.562, 10.896], [0.079, 3.57, 10.914], [-1.432, 6.542, 10.933], [3.332, 3.889, 10.948], [0.661, 2.038, 12.595], [4.173, 5.356, 12.629], [0.09, 6.817, 12.655], [-1.616, 1.971, 12.959], [-5.576, 3.24, 12.952], [-3.333, 3.426, 12.989], [1.565, 4.551, 14.434], [-2.489, 5.948, 14.496], [-1.684, 8.258, 14.956], [-1.621, 1.793, 15.03], [-5.707, 3.197, 15.014], [2.387, 6.821, 15.138], [3.213, 2.804, 15.19], [-0.811, 4.208, 15.247], [-3.29, 3.677, 16.839], [0.8, 2.252, 16.841], [-0.043, 6.513, 16.88], [4.044, 5.044, 16.89], [-1.653, 1.776, 18.692], [-5.692, 3.204, 18.688], [1.604, 4.614, 18.763], [-2.45, 6.019, 18.756], [-0.849, 4.134, 18.823], [-4.867, 5.536, 19.032], [2.394, 6.959, 19.066], [-1.629, 8.344, 19.152], [-3.209, 3.635, 20.835], [0.743, 2.403, 20.783], [0.011, 6.334, 20.849], [3.958, 5.105, 20.841]]}, "structure_relaxed_in_r2scan": {"lattice_angstrom": [[6.478, 5.61, 0.0], [-8.097, 2.805, 0.0], [-1.887, -3.648, 36.446]], "species": ["Ga", "Ga", "Ga", "Ga", "Ga", "Ga", "Ga", "Ga", "O", "Y", "O", "O", "O", "Y", "O", "Y", "Y", "O", "O", "Y", "O", "Zn", "O", "O", "O", "Zn", "Zn", "O", "O", "O", "Zn", "Zn", "Zn", "Zn", "Zn", "Zn", "Zn", "Zn", "Zn", "Zn", "Zn", "O", "O", "O", "O", "O", "O", "O", "Zn", "Zn", "Zn", "Zn", "Zn", "Zn", "Zn", "O", "O", "O", "O", "O", "O", "O", "Zn", "Zn", "Zn", "Zn", "Zn", "Zn", "Zn", "O", "O", "O", "O", "O", "O", "O", "Zn", "Zn", "Zn", "Zn", "Zn", "Zn", "Zn", "O", "O", "O", "O", "O", "O", "O", "Zn", "Zn", "Zn", "Zn", "Zn", "Zn", "Zn", "O", "O", "O", "O", "O", "O", "O", "Zn", "Zn", "Zn", "Zn", "Zn", "Zn", "Zn", "O", "O", "O", "O", "O", "O", "O", "Zn", "Zn", "Zn", "Zn", "Zn", "Zn", "Zn", "O", "O", "O", "O", "O", "O", "O", "Y", "Y", "Y", "O", "O", "Y", "Ga", "Ga", "Ga", "Ga", "Ga", "Ga", "Ga", "Ga", "Y", "Y", "Y", "Y", "Ga", "Ga", "Ga", "Ga", "Ga", "Ga", "Ga", "Ga", "Y", "Y", "Y", "Y"], "cartesian_positions_angstrom": [[1.908, 3.604, -14.374], [-2.141, 5.01, -14.055], [1.021, 7.794, -14.02], [5.224, 6.426, -14.064], [-3.005, 2.578, -13.616], [4.245, 4.137, -13.718], [0.333, 5.378, -13.491], [1.159, 1.382, -13.38], [3.988, 4.056, -11.849], [-4.27, 4.67, -11.58], [-3.209, 2.546, -11.694], [0.592, 4.969, -11.652], [1.543, 1.94, -11.562], [-0.922, 3.207, -11.221], [-2.149, 5.031, -10.946], [-2.145, 7.31, -11.01], [1.761, 6.628, -10.832], [-0.69, 1.035, -10.412], [-0.083, 7.533, -9.942], [-6.753, 4.104, -9.355], [-4.531, 4.091, -9.489], [-2.566, 4.81, -8.981], [-1.163, 3.253, -8.93], [2.963, 6.146, -9.115], [-2.93, 6.801, -8.968], [-1.641, 1.129, -8.695], [3.469, 4.387, -7.95], [1.858, 3.04, -7.76], [0.025, 0.516, -7.609], [0.17, 5.873, -7.426], [0.238, 4.039, -7.913], [-1.142, 7.079, -8.154], [-4.209, 3.806, -7.558], [1.998, 6.823, -7.504], [-4.85, 2.716, -5.522], [-3.213, 5.498, -5.802], [-1.607, 2.772, -5.246], [-0.019, 5.648, -5.431], [0.003, 0.06, -5.66], [1.769, 2.746, -5.698], [3.306, 5.5, -5.69], [-6.453, 3.723, -4.927], [3.315, 3.651, -4.898], [-3.212, 3.687, -4.836], [-1.672, 6.569, -4.978], [-1.607, 0.904, -4.898], [0.065, 3.693, -5.034], [1.664, 6.465, -4.847], [-6.478, 3.74, -2.929], [3.239, 3.74, -2.929], [-3.239, 3.74, -2.929], [-1.619, 6.545, -2.929], [-1.619, 0.935, -2.929], [0.0, 3.74, -2.929], [1.619, 6.545, -2.929], [-4.858, 2.805, -2.296], [-3.239, 5.61, -2.296], [-1.619, 2.805, -2.296], [0.0, 5.61, -2.296], [0.0, 0.0, -2.296], [1.619, 2.805, -2.296], [3.239, 5.61, -2.296], [-4.858, 2.805, -0.316], [-3.239, 5.61, -0.316], [-1.619, 2.805, -0.316], [0.0, 5.61, -0.316], [0.0, 0.0, -0.316], [1.619, 2.805, -0.316], [3.239, 5.61, -0.316], [-6.478, 3.74, 0.316], [3.239, 3.74, 0.316], [-3.239, 3.74, 0.316], [-1.619, 6.545, 0.316], [-1.619, 0.935, 0.316], [0.0, 3.74, 0.316], [1.619, 6.545, 0.316], [-6.478, 3.74, 2.296], [3.239, 3.74, 2.296], [-3.239, 3.74, 2.296], [-1.619, 6.545, 2.296], [-1.619, 0.935, 2.296], [0.0, 3.74, 2.296], [1.619, 6.545, 2.296], [-4.858, 2.805, 2.929], [-3.239, 5.61, 2.929], [-1.619, 2.805, 2.929], [0.0, 5.61, 2.929], [0.0, 0.0, 2.929], [1.619, 2.805, 2.929], [3.239, 5.61, 2.929], [-4.861, 2.817, 4.897], [-3.245, 5.588, 4.895], [-1.649, 2.801, 4.901], [-0.013, 5.6, 4.895], [-0.006, -0.003, 4.899], [1.613, 2.797, 4.892], [3.222, 5.611, 4.901], [-6.484, 3.738, 5.559], [3.236, 3.731, 5.528], [-3.253, 3.736, 5.606], [-1.634, 6.537, 5.538], [-1.629, 0.93, 5.54], [-0.013, 3.724, 5.529], [1.596, 6.555, 5.532], [3.261, 3.731, 7.479], [1.545, 6.596, 7.487], [-0.021, 3.681, 7.48], [-1.655, 6.526, 7.494], [-1.636, 0.922, 7.503], [-6.479, 3.746, 7.52], [-3.271, 3.737, 7.59], [3.171, 5.62, 8.062], [-1.622, 8.4, 8.137], [1.636, 2.824, 8.169], [-0.036, 5.56, 8.114], [-4.901, 2.812, 8.27], [-1.635, 2.78, 8.194], [-3.249, 5.622, 8.247], [3.006, 5.663, 9.97], [1.773, 2.911, 10.096], [-1.607, 8.378, 10.081], [-0.076, 5.386, 10.024], [-5.002, 2.858, 10.265], [-1.663, 2.663, 10.15], [-3.192, 5.676, 10.225], [-1.721, 0.728, 10.664], [-6.64, 3.9, 10.893], [-3.252, 3.742, 10.781], [1.417, 6.514, 10.796], [-0.013, 3.58, 10.884], [-1.492, 6.545, 10.899], [3.321, 3.892, 10.896], [0.437, 2.22, 12.658], [4.24, 5.27, 12.613], [0.048, 6.692, 12.648], [-1.766, 1.9, 12.988], [-5.136, 2.746, 13.043], [-3.194, 3.581, 12.961], [1.645, 4.675, 14.398], [-2.438, 6.007, 14.606], [-1.601, 8.335, 14.845], [-1.624, 1.825, 15.113], [-5.624, 3.188, 14.946], [2.414, 6.843, 15.534], [3.231, 2.83, 14.994], [-0.739, 4.25, 15.101], [-3.205, 3.792, 16.869], [0.875, 2.339, 16.812], [-0.088, 6.51, 16.897], [4.162, 4.974, 16.883], [-1.578, 1.805, 18.66], [-5.664, 3.236, 18.701], [1.637, 4.631, 18.79], [-2.404, 6.046, 18.769], [-0.785, 4.163, 18.902], [-4.826, 5.567, 18.955], [2.456, 6.971, 18.859], [-1.586, 8.376, 19.162], [-3.218, 3.654, 20.881], [0.847, 2.386, 20.842], [0.09, 6.412, 20.86], [3.99, 5.114, 20.863]]}}], "notes_on_the_results": {"notes": ["in cells 1 and 2 the two interfaces together hold much more O than the semiconductor's formula gives, as the search could add and remove atoms; a real contact with less O to draw on could have another barrier", "at electron barriers under 0.37 eV the Fermi level is inside r²SCAN's own conduction band, whose electrons may hold the barrier up", "in all of its cells the two crystals have mixed, so the interface isn't abrupt: the barrier there is that of the mixed layer found, and not of the contact's own crystal and face, and the interface energy includes the heat of that reaction, as far as this thin cell and short search let it go", "the search could add or remove atoms at the chemical potentials given, as if from a reservoir, and the interface energy includes what that gained; had the two crystals been their only source, with pure elements left over, the same cells would give −0.16 J/m², or less if those elements reacted in turn"]}, "run_times": ["structure search with the learned potential PET-MAD, 5 runs (120 to 188 atoms): 547 to 1,329 s each on 16 vCPUs (AMD EPYC).", "r²SCAN relaxation in our DFT code, 2 runs (120 to 162 atoms): 227 to 346 s each on 16 vCPUs (AMD EPYC).", "r²SCAN single point in our DFT code (120 atoms): 425 s on 16 vCPUs (AMD EPYC).", "r²SCAN single point in our DFT code (162 atoms): 238 s on 16 vCPUs (AMD EPYC)."]}